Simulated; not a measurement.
{"formula": "Sc5Pd4Ga", "space_group": "P4/mmm", "property": "electric field gradients and quadrupole couplings", "method": {"name": "r²SCAN", "program": "dft", "known_error": "In our tests on 74 crystals, 83 quadrupole couplings of various elements lay typically 10% from the measured ones, and within 25% four times in five, though small ones can be far off."}, "notes": ["The gradients are for atoms at rest. Vzz is the tensor's principal value of largest size. A coupling is the size of eQVzz/h, for the isotope's tabulated quadrupole moment Q (Stone, IAEA, INDC(NDS)-0833, 2021). A site's number counts its element's sites in the structure's order."], "caution": "Some of these results are doubtful; see the notes after them.", "structure": {"cell": {"a": 3.298, "c": 16.588}, "sites": [["Sc", "1a", 0, 0, 0], ["Sc", "2g", 0, 0, 0.1989], ["Sc", "2g", 0, 0, 0.3967], ["Pd", "2h", 0.5, 0.5, 0.1001], ["Pd", "2h", 0.5, 0.5, 0.3008], ["Ga", "1d", 0.5, 0.5, 0.5]], "relaxed_in": "r²SCAN", "starting_structure": "a calculated one from the Alexandria database"}, "values": {"sites": {"Sc1": {"Vzz_1e21_V_per_m2": -0.36, "asymmetry": 0.0, "isotope": "45Sc", "quadrupole_coupling_size_MHz": 1.92, "highest_NQR_line_MHz": 0.41}, "Sc2": {"Vzz_1e21_V_per_m2": -0.35, "asymmetry": 0.0, "isotope": "45Sc", "quadrupole_coupling_size_MHz": 1.85, "highest_NQR_line_MHz": 0.397}, "Sc3": {"Vzz_1e21_V_per_m2": 0.12, "asymmetry": 0.0, "isotope": "45Sc", "quadrupole_coupling_size_MHz": 0.635, "highest_NQR_line_MHz": 0.136}, "Pd1": {"Vzz_1e21_V_per_m2": null}, "Pd2": {"Vzz_1e21_V_per_m2": null}, "Ga": {"Vzz_1e21_V_per_m2": -2.74, "asymmetry": 0.0, "Vzz_axis": "along c", "isotope": "69Ga", "quadrupole_coupling_size_MHz": 11.3, "highest_NQR_line_MHz": 5.67}}}, "ground_state": {"method": "r²SCAN", "program": "dft", "energy_above_hull_meV_per_atom": 2, "magnetic_order": "none"}, "notes_on_the_results": {"notes": ["In 10²¹ V/m², Vzz comes out as +0.79 (asymmetry 0.00) at Pd1 and −0.7 (asymmetry 0.00) at Pd2. That isn't given as a value, since it changes much with the k-points.", "By Löwdin's projections, Ga's p orbital along the axis of Vzz holds 1.02 electrons, and the two across it 0.83 each on average. These counts move charge from anions to cations, so they compare only between sites with like neighbours, and to about 0.03 electron. In our tests an imbalance of under 0.2 electron followed the gradient poorly.", "At Sc1, Sc2 and Sc3, a coarser mesh of k-points may change the gradient by up to a quarter, or by 0.04 × 10²¹ V/m² where it is small."]}, "run_times": {"this_property": ["r²SCAN single point with electric field gradients (10 atoms, 2,166 k-points): 16 s on 16 vCPUs (AMD EPYC).", "r²SCAN single point with electric field gradients (10 atoms, 1,024 k-points): 42 s on 4 vCPUs (AMD EPYC).", "r²SCAN single point (10 atoms, 484 k-points): 31 s on 4 vCPUs (AMD EPYC).", "Together these used 9.1 vCPU-minutes."]}}